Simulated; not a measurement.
{"formula": "HfZrO4", "space_group": "I4_1md", "property": "Raman spectrum", "method": {"name": "harmonic modes at Γ, from force constants, Born charges and Raman tensors by perturbation theory in r²SCAN, with Placzek's formula for a powder's areas at 532 nm and 300 K, off resonance", "program": "The DFT code, with our own scripts for the modes, their symmetries and their areas", "known_error": "In our tests on 40 insulators, half of 110 measured Raman lines were met within 1.4%, and nine in ten within 7%; the line of largest area was the one that is measured strongest in 8 of 10 crystals (whose spectra we took from memory), and no efficiency was set against a measured one."}, "notes": ["Strongest means of largest area. Widths aren't calculated, and a narrow line may stand taller.", "Only a few kinds of bond are examined in naming a mode's motion, so it may also stretch others.", "Stability away from Γ wasn't calculated.", "The values leave out spin–orbit coupling.", "The remaining notes are on the crystal's structure and ground state.", "The gap in r²SCAN is typically 20 to 30% too narrow, by our tests."], "values": {"lines_allowed_by_symmetry": 45, "strongest_line_cm-1": 307, "strongest_line_percent_of_area": 52, "strongest_line_efficiency_1e-9_per_cm_per_sr": 300, "total_efficiency_1e-9_per_cm_per_sr": 570, "lines": [{"frequency_cm-1": 76, "symmetry": "E", "area_percent_of_strongest": "<1", "kinetic_energy_and_motion": "O 66%, Hf 32%; stretches Hf–O"}, {"frequency_cm-1": 82, "symmetry": "E", "area_percent_of_strongest": "<1", "kinetic_energy_and_motion": "Hf 65%, O 23%"}, {"frequency_cm-1": 95, "symmetry": "B2", "area_percent_of_strongest": "<1", "kinetic_energy_and_motion": "Hf 77%, Zr 20%"}, {"frequency_cm-1": 98, "symmetry": "E", "area_percent_of_strongest": "<1", "kinetic_energy_and_motion": "Hf 67%, O 18%, Zr 16%"}, {"frequency_cm-1": 125, "symmetry": "E", "area_percent_of_strongest": 5, "kinetic_energy_and_motion": "Zr 73%, Hf 22%"}, {"frequency_cm-1": 126, "symmetry": "B1", "area_percent_of_strongest": 1, "kinetic_energy_and_motion": "Hf 76%, Zr 22%"}, {"frequency_cm-1": 130, "symmetry": "A1", "area_percent_of_strongest": "<1", "kinetic_energy_and_motion": "Hf 64%, Zr 34%"}, {"frequency_cm-1": 142, "symmetry": "E", "area_percent_of_strongest": "<1", "kinetic_energy_and_motion": "Zr 77%, Hf 16%"}, {"frequency_cm-1": 159, "symmetry": "A1", "area_percent_of_strongest": "<1", "kinetic_energy_and_motion": "Hf 55%, Zr 42%"}, {"frequency_cm-1": 170, "symmetry": "B2", "area_percent_of_strongest": "<1", "kinetic_energy_and_motion": "Zr 77%, Hf 22%"}, {"frequency_cm-1": 174, "symmetry": "E", "area_percent_of_strongest": "<1", "kinetic_energy_and_motion": "O 100%; stretches Hf–O and Zr–O"}, {"frequency_cm-1": 176, "symmetry": "B1", "area_percent_of_strongest": "<1", "kinetic_energy_and_motion": "Hf 58%, O 36%"}, {"frequency_cm-1": 230, "symmetry": "B1", "area_percent_of_strongest": 2, "kinetic_energy_and_motion": "Zr 40%, O 35%, Hf 25%"}, {"frequency_cm-1": 233, "symmetry": "E", "area_percent_of_strongest": "<1", "kinetic_energy_and_motion": "Zr 51%, Hf 24%, O 24%"}, {"frequency_cm-1": 237, "symmetry": "A1", "area_percent_of_strongest": "<1", "kinetic_energy_and_motion": "Zr 62%, O 24%"}, {"frequency_cm-1": 272, "symmetry": "E", "area_percent_of_strongest": "<1", "kinetic_energy_and_motion": "O 79%"}, {"frequency_cm-1": 276, "symmetry": "B1", "area_percent_of_strongest": 16, "kinetic_energy_and_motion": "Zr 70%, Hf 16%; stretches Zr–O"}, {"frequency_cm-1": 307, "symmetry": "A1", "area_percent_of_strongest": 100, "kinetic_energy_and_motion": "O 100%; stretches Hf–O and Zr–O"}, {"frequency_cm-1": 323, "symmetry": "B2", "area_percent_of_strongest": "<1", "kinetic_energy_and_motion": "O 100%"}, {"frequency_cm-1": 323, "symmetry": "E", "area_percent_of_strongest": "<1", "kinetic_energy_and_motion": "O 100%"}, {"frequency_cm-1": 324, "symmetry": "A1", "area_percent_of_strongest": "<1", "kinetic_energy_and_motion": "O 81%; stretches Zr–O"}, {"frequency_cm-1": 342, "symmetry": "B1", "area_percent_of_strongest": "<1", "kinetic_energy_and_motion": "O 87%"}, {"frequency_cm-1": 342, "symmetry": "E", "area_percent_of_strongest": "<1", "kinetic_energy_and_motion": "O 86%"}, {"frequency_cm-1": 345, "symmetry": "A1", "area_percent_of_strongest": "<1", "kinetic_energy_and_motion": "O 82%; stretches Hf–O"}, {"frequency_cm-1": 409, "symmetry": "B1", "area_percent_of_strongest": "<1", "kinetic_energy_and_motion": "O 46%, Zr 41%"}, {"frequency_cm-1": 444, "symmetry": "E", "area_percent_of_strongest": 18, "kinetic_energy_and_motion": "O 99%"}, {"frequency_cm-1": 448, "symmetry": "E", "area_percent_of_strongest": "<1", "kinetic_energy_and_motion": "O 94%; stretches Zr–O"}, {"frequency_cm-1": 454, "symmetry": "B1", "area_percent_of_strongest": "<1", "kinetic_energy_and_motion": "O 99%; stretches Zr–O and Hf–O"}, {"frequency_cm-1": 454, "symmetry": "A1", "area_percent_of_strongest": "<1", "kinetic_energy_and_motion": "O 100%; stretches Zr–O and Hf–O"}, {"frequency_cm-1": 458, "symmetry": "E", "area_percent_of_strongest": "<1", "kinetic_energy_and_motion": "O 96%; stretches Hf–O"}, {"frequency_cm-1": 524, "symmetry": "A1", "area_percent_of_strongest": "<1", "kinetic_energy_and_motion": "O 91%"}, {"frequency_cm-1": 525, "symmetry": "E", "area_percent_of_strongest": "<1", "kinetic_energy_and_motion": "O 91%"}, {"frequency_cm-1": 526, "symmetry": "B1", "area_percent_of_strongest": "<1", "kinetic_energy_and_motion": "O 89%"}, {"frequency_cm-1": 552, "symmetry": "B2", "area_percent_of_strongest": "<1", "kinetic_energy_and_motion": "O 100%; stretches Zr–O and Hf–O"}, {"frequency_cm-1": 553, "symmetry": "A1", "area_percent_of_strongest": "<1", "kinetic_energy_and_motion": "O 99%; stretches Hf–O and Zr–O"}, {"frequency_cm-1": 575, "symmetry": "E", "area_percent_of_strongest": 2, "kinetic_energy_and_motion": "O 97%; stretches Zr–O and Hf–O"}, {"frequency_cm-1": 576, "symmetry": "B2", "area_percent_of_strongest": "<1", "kinetic_energy_and_motion": "O 97%; stretches Hf–O and Zr–O"}, {"frequency_cm-1": 595, "symmetry": "E", "area_percent_of_strongest": "<1", "kinetic_energy_and_motion": "O 99%; stretches Hf–O and Zr–O"}, {"frequency_cm-1": 600, "symmetry": "B1", "area_percent_of_strongest": 7, "kinetic_energy_and_motion": "O 93%; stretches Hf–O and Zr–O"}, {"frequency_cm-1": 654, "symmetry": "B1", "area_percent_of_strongest": "<1", "kinetic_energy_and_motion": "O 100%; stretches Zr–O and Hf–O"}, {"frequency_cm-1": 661, "symmetry": "E", "area_percent_of_strongest": 34, "kinetic_energy_and_motion": "O 99%; stretches Hf–O and Zr–O"}, {"frequency_cm-1": 686, "symmetry": "A1", "area_percent_of_strongest": 3, "kinetic_energy_and_motion": "O 99%; stretches Hf–O and Zr–O"}, {"frequency_cm-1": 686, "symmetry": "E", "area_percent_of_strongest": "<1", "kinetic_energy_and_motion": "O 99%; stretches Zr–O and Hf–O"}, {"frequency_cm-1": 687, "symmetry": "B1", "area_percent_of_strongest": "<1", "kinetic_energy_and_motion": "O 99%; stretches Hf–O and Zr–O"}, {"frequency_cm-1": 724, "symmetry": "E", "area_percent_of_strongest": "<1", "kinetic_energy_and_motion": "O 100%; stretches Hf–O"}], "optical_modes_by_where_symmetry_allows_them": {"Raman": "11B1 + 5B2", "Raman and infrared": "10A1 + 19E", "neither Raman nor infrared": "5A2"}, "mean_electronic_permittivity": 4.91}, "structure": {"cell": {"a": 7.178, "c": 10.43}, "sites": [["Hf", "8b", 0, 0.2502, 0], ["Zr", "8b", 0, 0.2498, 0.499], ["O", "4a", 0, 0, 0.0969], ["O", "4a", 0, 0, 0.3484], ["O", "4a", 0, 0, 0.5986], ["O", "4a", 0, 0, 0.8471], ["O", "16c", 0.2482, 0.2511, 0.1512]], "relaxed_in": "r²SCAN", "starting_structure": "a calculated one from the Materials Project"}, "ground_state": {"method": "r²SCAN", "program": "dft", "energy_above_hull_meV_per_atom": 37, "magnetic_order": "none"}, "notes_on_the_results": {"notes": ["In the vibration at 307 cm⁻¹, with the largest move of an atom taken as 0.1 Å, the first-order changes of length include −0.05 to +0.07 Å for Hf–O (2.06 to 2.40 Å long, and changing most at 2.38) and −0.05 to +0.07 Å for Zr–O (2.07 to 2.41 Å long, and changing most at 2.40).", "For the three strongest lines, the sites with at least 15% of the kinetic energy are: O5 (51%) in the A1 line at 307 cm⁻¹; O5 (48%) and O1 (20%) in the E line at 661 cm⁻¹; O5 (49%) in the E line at 444 cm⁻¹. An element's sites are numbered in the structure's order.", "Polar modes are given at their transverse frequencies, with only the Raman area that is scattered within about 15 cm⁻¹ of those. Their longitudinal and oblique waves scatter at other frequencies, up to 735 cm⁻¹, and are left out of the lines, the total and the shares.", "The remaining notes are on the crystal's structure and ground state.", "The crystal's relaxation began in space group Cm with 24 atoms in the primitive cell, and ended within 0.03 Å of the higher symmetry of space group I4_1md."]}, "run_times": {"this_property": ["r²SCAN DFPT Γ-point phonons, permittivity and Born charges with their ground state (24 atoms, 48 k-points, 96-point k-mesh for the field's response in a reduced basis): 49 min on 16 vCPUs (AMD EPYC).", "r²SCAN DFPT Raman tensors and χ⁽²⁾ with their ground state (24 atoms, 3×3×3 k-mesh, 4×4×4 k-mesh for the field's response in a reduced basis): 24 min on 16 vCPUs (AMD EPYC).", "Together these used 19 vCPU-hours."]}}